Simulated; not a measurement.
{"formula": "Ba2CaPd9", "space_group": "R-3m", "property": "plasma frequency and Fermi velocity", "method": {"name": "r²SCAN", "program": "The DFT code and BoltzTraP2 26.3.1", "known_error": "In our tests on 28 metals, its plasma frequencies missed the measured ones by 13% in the median and were mostly too high, most of all in the magnets Fe and FeSn, at 1.7 and 2.6 times the measured."}, "notes": ["BoltzTraP2 interpolated the bands from 1794 irreducible k-points. The sums over the Fermi surface are at 300 K, without spin–orbit coupling. The plasma frequency is Drude's, unscreened. All electrons are taken to have one mean free path λ, which isn't calculated. Correlations that make electrons heavier are left out.", "These are the figures of the magnetic order that is given, and can change much with that order."], "caution": "The crystal's structure or ground state is in some doubt; see the notes after the results.", "structure": {"cell": {"a": 5.463, "c": 27.494}, "sites": [["Ba", "6c", 0, 0, 0.139], ["Ca", "3a", 0, 0, 0], ["Pd", "3b", 0, 0, 0.5], ["Pd", "6c", 0, 0, 0.3327], ["Pd", "18h", 0.1666, 0.8334, 0.2529]], "relaxed_in": "r²SCAN", "starting_structure": "a calculated one from the Alexandria database"}, "values": {"plasma_frequency_eV": 2.59, "rms_fermi_velocity_1e5_m_per_s": 2.45, "resistivity_times_mean_free_path_1e-16_ohm_m2": 23.2, "lowest_plasma_frequency_eV": 2.0, "highest_plasma_frequency_eV": 2.85, "resistivity_times_mean_free_path_along_best_axis_1e-16_ohm_m2": 20.2, "resistivity_times_mean_free_path_along_worst_axis_1e-16_ohm_m2": 33.1, "spin_polarisation_of_current_percent": -1}, "ground_state": {"method": "r²SCAN", "program": "dft", "energy_above_hull_meV_per_atom": 44, "magnetic_order": "ferromagnetic", "kind_of_order_is_decided_in_this_method": false}, "notes_on_the_results": {"notes": ["The plasma frequency is 2.85 eV in the ab plane and 2.00 along c, with a root mean square of 2.59.", "The resistivity times λ is 20.2 × 10⁻¹⁶ Ω m² in the ab plane and 33.1 along c, with a harmonic mean of 23.2.", "The mean plasma frequency is 1.82 eV for the majority spin and 1.84 eV for the minority spin, which add in squares. In these sums the two spins have 0.33 and 0.52 states per eV and atom, with root-mean-square velocities of 2.78 and 2.21 × 10⁵ m/s. With one relaxation time, the current's spin polarisation is 1%, in favour of the minority spin.", "The remaining notes are on the crystal's structure and ground state.", "The magnetic order is undecided, since the lowest states are too close to rank with confidence. DFT often gives a metal weak moments that the real one lacks, so this one's may not be real."]}, "run_times": {"this_property": ["r²SCAN single point with band energies, 14 runs (12 atoms, 400 k-points, spin-polarised): from 18 s (bands at 98 k-points) to 88 s (bands at 320 k-points) on 16 vCPUs, summing to 12 min.", "BoltzTraP2, band interpolation and Boltzmann transport, 5 runs (12 atoms): from 4 s (16 bands, 98 irreducible k-points) to 25 s (17 bands, 1,794 irreducible k-points) on 4 vCPUs (AMD EPYC), summing to 48 s.", "Together these used 3.2 vCPU-hours."]}}